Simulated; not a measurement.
{"film": "NiSi2", "face": "NiSi₂(111)", "precursor": "Ni(CO)4", "co_reactants": ["SiH3Cl"], "about": "A calculated cycle of thermal atomic layer deposition (ALD), in growth on one face of the film itself, so it says nothing of nucleation on another material. Its values are calculated, and use a measurement only where they say so. The precursor and the process may never have been tried, and volatility wasn't calculated. * marks an adsorbed species, (g) a gas and (s) a solid. Formulas show which atoms are joined, and no multiple bonds.", "caveat": "In rev-vdW-DF2's tests of this slab with Cl, CO and an adatom, a finer k-mesh than the energies' moved an energy of adsorption by up to 0.02 eV (2.5%), a wider cell (where the site was the same) by 0.009 eV (1.1%), and more held layers by 0.01 eV (1.2%), where the percentages are of those energies' mean size.", "series": ["Thermal ALD on NiSi₂(111) with SiH3Cl, in which the metal's precursor changes", "Thermal ALD on NiSi₂(111) from Ni(CO)4, in which the co-reactant changes", "Thermal ALD from Ni(CO)4 and SiH3Cl, in which the film or its face changes"], "conditions": "Ni(CO)4 at 10 Pa for 2 s, then SiH3Cl at 100 Pa for 10 s, each followed by 5 s in vacuum.", "method": {"slab": "The slab was cut from the crystal at rev-vdW-DF2's lattice (a = 5.437 Å), and is 10.9 Å thick, with its lowest 50% of atoms held and Si outermost. In rev-vdW-DF2 it had the lowest surface energy of 18 endings of 9 low-index faces that aren't polar, each in its smallest cell, at chemical potentials midway between those of the film's equilibria with its two neighbouring solids.", "dft": "Plane-wave PAW DFT in our DFT code. Each adsorbed fragment and each step was calculated alone on a slab about 11 to 14 Å wide. Learned potentials proposed poses and paths, and rev-vdW-DF2 gave the structures and the adsorbates' harmonic vibrations. r²SCAN+rVV10, optB88-vdW and RPBE are single points on those. optB88-vdW is close kin to rev-vdW-DF2, so their agreement shows little. RPBE has no dispersion, and can leave a molecule unbound on those structures, which acts as a false barrier to its landing, so its kinetics means little for bulky precursors.", "network": "The steps were listed by rule: the loss of each ligand, the scissions of small fragments, chosen transfers of H and of ligands, and the ways to volatile products. A step outside that list may be faster. A metal complex or silane that any of our cycles doses is taken only in the pose in which it lands, even where a step makes it on the face. Some have a form that is lower by 0.2 to about 2 eV, so such a step can be far too slow. No step here joins C* to C2*, which can matter. ", "rates": "Harmonic transition-state theory, on the adsorbates' own modes less a saddle's lowest, with those under 50 cm⁻¹ raised to that, and ideal gases with their full entropy. There's no tunnelling, and equivalent paths count once. Diffusion and a molecule's landing in its adsorbed state are assumed to have no barrier. An atom joins or leaves a solid, with no barrier, as a bare adatom. On a flat face a lone one usually lies well above the solid, so the last ligand may leave more easily at a real step or island. A metal atom can also do so with one of the face's O, as at a kink, and in a further run with one halogen. Either can give etching, which may or may not be real. Where DFT's layers of a compound film's own elements, or of Al or Zn, gather into islands, atoms also pass straight between those and the solids, which can speed etching as well as growth, though a step's values are a lone adatom's. Other atoms first have to leave theirs.", "simulation": "Our own mean-field rate equations, with 15 sites a nm² and nothing fitted to measurements, ran from the clean face for up to 100 cycles. Residues can go on building up for thousands, so even a growth that isn't marked as still changing may later fall, or stop. By-products never return, one with a metal, Si or B but no C or H leaves no faster than its vapour pressure in that functional allows (where it isn't also a reactant, and the calculated solids and 100 Pa of O2 can make it up; RPBE's is often many powers of ten above the others', and can give false etching), and the face keeps its structure. In a cycle, residues stay on top and block the face, and a solid that their chemical potentials favour is only noted. The precursor was also run by itself, on the steps that all its cycles on this face share, and once more with its metal's carbides, nitrides, oxides and phosphides free to grow and one atomic layer of the film within reach. Any carbon of its own can also become graphite, with no barrier, in a third such run, and in no other. In those three its own O, and its N except on a nitride, are crowded as its other fragments are. No other solid has a surface of its own, so the model can miss the growth of an oxide that ends a real window. The cycles ended sooner only where they repeated exactly, or were very slow to integrate. Any others are marked as still changing if their deposit varied by over 5% plus 0.005 atoms a nm² in the last 30, unless they swing. A swing's mean can depend on the time steps. The metal and each calculated compound of the film's two elements can grow, with no barrier to nucleation or to mixing, though a bare metal atom reaches a compound only through its pure solid, and one atomic layer of the earlier film can react in each cycle, or in the whole of a reactant's run by itself. Many windows rest on that depth. Si or B that nothing takes up stays adsorbed, so its dose limits itself by assumption. Bare foreign adatoms that are under 1e-20 a site name no solid, unless the face also holds islands of them, or bare carbon chains.", "crowding": "A fragment's binding weakens as in DFT's layers of it, or of one with the same two or more atoms other than H, and steeply beyond the densest, which a small cell can make too sharp for a large ligand. Any other, and NH3, is raised by the layer's spreading pressure times its van der Waals footprint, and if it's volatile by at most its binding. Any attraction in DFT's layers is left out, unless single atoms gather into islands. A gas with a calculated vapour pressure counts as volatile above 1e-4 Pa, a sharp switch that can itself start or stop the growth. Only this cycle's own layers lend their curves, so another cycle on this face may crowd the same fragment differently. A molecule that may lie on top of the layer takes almost no room, so one that evaporates slowly can pile up past a layer. A metal complex's saddle is raised as its reactants are, and any other by the mean of its two sides. There are no hydrogen bonds between unlike species, so NH3 and H2O are hindered too much. In 5678 of our rev-vdW-DF2 calculations of a fragment or a saddle in a layer of another, made after this rule was chosen, the mean rise was 0.52 eV, and 0.80 eV by this rule, whose mean error was 0.50 eV (77% of the rises' mean size). 40% of those layers were of O, CO, Cl or F, and 75% on pure metals. A full layer can jam, since a step's products need their whole size in it, which can give a false lack of growth. Growth can be very sensitive to those sizes: making one residue 7% smaller cut one cycle's a hundredfold, and giving fragments that differ only in H their own sizes, in place of one, moved some onsets by over 200 K, in several functionals alike. The model also assumes that H crowds only H, that bare metal atoms crowd only each other, that a co-reactant's own O, N, halogen, Si, B, Al or Zn species crowd only each other (but for O beside a halide or oxide precursor), and that all the rest crowd each other. In DFT's layers those groups do crowd each other. The assumption stands in for a real layer's defects and for reactions on top of it, so the groups' amounts can add up to more than a real face holds. One further run has a single group."}, "checks_against_measurements": ["This model missed our pass mark against published processes (70% of each outcome right, and temperatures within 50 K, better than guessing their median and 75% in order). So did an earlier version, whose cases guided its changes. It ran at its own doses, on flat faces, and is fitted to no case, but wasn't built blind to any. Growth counted, self-limited or not, at any temperature that the paper tried, unless one foreign solid stayed favoured. The figures are rev-vdW-DF2's. Its new cases are too few for a pass. Of 6 processes that grew the metal, it grew it in 3, but all of those are just old cases with one more dose. In 6 that grew an oxide or a nitride, it grew no metal, but nothing else either. For 7 precursors, its temperatures of decomposition were a mean 219 K from the published ones (42% of the absolute temperature; +162 K with its sign), or 120 K (23%; +40 K) if their carbon can become graphite, against 85 K for guessing their median. Many of the published ones are only upper bounds, and one is disputed. On the old cases, which are no test of the changes, it grew the metal in 19 of the 24 that did (RPBE in 4, and rev-vdW-DF2 in 2 if every adsorbate crowds every other), and wrongly in 3 of the 11 that didn't. It was off by 78 K (16%; +58 K) in 18 lowest reported temperatures of growth, against 47 K for guessing, and by 267 K (50%; +255 K) in 8 of decomposition, or 126 K (24%; +37 K) with graphite, against 86 K. Temperatures outside 50 to 650 °C count as those ends, and without graphite 9 of the 15 precursors didn't decompose below 650 °C. Most of the processes that grew the metal burn the ligands of Ru, Rh or Ir, and none confirms the model's growth from a chloride, or of a silicide or an aluminide.", "Against the tabulated enthalpies of 26 whole reactions of 12 precursors (halides, carbonyls and RuO₄), for each molecule of precursor, the mean absolute error was 1.57 eV (47% of the mean size) in rev-vdW-DF2, 1.59 (47%) in r²SCAN+rVV10, 1.94 (57%) in optB88-vdW and 1.76 (52%) in RPBE. Every one was too far uphill in every method, so the methods' spread doesn't show this error. VASP repeated three of them in all but RPBE, and was a further 0.05 to 0.36 eV uphill (2% to 13% of the error). In rev-vdW-DF2, 93 differences between them of over 0.3 eV (5.1 on average) were 15% off, and 95% had the right sign. So rev-vdW-DF2 missed our pass mark (0.5 eV and 15%). For 3 that burn two precursors' ligands, the mean absolute error was 5.53 eV (8.9% of the mean size) in rev-vdW-DF2, 4.46 (7.1%) in r²SCAN+rVV10, 5.67 (9.1%) in optB88-vdW and 4.88 (7.8%) in RPBE. So rev-vdW-DF2 missed our pass mark (the same).", "Against 15 barriers of small molecules on Ru, Rh, Ir and NiAl, derived from measurements (three are those of functionals that match molecular beams, one of them RPBE), the mean absolute error was 0.41 eV (46% of the mean size) in rev-vdW-DF2, 0.50 (55%) in r²SCAN+rVV10, 0.35 (39%) in optB88-vdW and 0.16 (18%) in RPBE. On average rev-vdW-DF2 put the 7 from the gas 0.56 eV (77%) too low, the 5 splittings on the surface 0.29 eV (31%) too low and the 3 recombinations 0.28 eV (22%) too high. In rev-vdW-DF2, 29 differences between them of over 0.2 eV (0.87 on average) were 58% off, and 86% had the right sign. So rev-vdW-DF2 missed our pass mark (0.2 eV and 25%, with differences under 50% off and 85% right in sign). RPBE met it. Trends between faces are barely tested. No measured case had a halogen, a precursor or a large ligand, or was on Mo or a silicide.", "Against 9 binding energies of H, O and small molecules on Ru, Rh and Ir, derived from measurements, the mean absolute error was 0.33 eV (29% of the mean size) in rev-vdW-DF2, 0.49 (43%) in r²SCAN+rVV10, 0.33 (29%) in optB88-vdW and 0.29 (25%) in RPBE. In rev-vdW-DF2, all of them were too strong. RPBE's error is mostly that of NH₃ and two alkanes, which it binds too weakly or not at all. In rev-vdW-DF2, 7 differences between them of over 0.2 eV (0.61 on average) were 25% off, and 100% had the right sign. So rev-vdW-DF2 missed our pass mark (0.2 eV and 25%, with differences under 50% off and 85% right in sign). Trends between faces are barely tested. No measured case had a halogen, a precursor or a large ligand, or was on Mo or a compound."], "this_network": {"fragments": 57, "steps": {"with a saddle": 79, "with no saddle on their lowest proposed path": 2, "with an estimated top": 1, "dropped, since a fragment of theirs falls apart by itself": 2}, "layers": 16}, "how_steps_are_given": "Each functional's list is the reaction energy and the barrier (electronic, in eV), and log10 of the rate constant per second at 200, 300 and 400 °C. All are for the bare face, and count from reactants that lie apart, so crowding changes them. A rate is the constant times each reactant's coverage, and a landing's is for one site at its dose's pressure. The bonds and the prefactor are rev-vdW-DF2's, and the prefactor goes with the electronic barrier at 300 °C. The lists of fastest steps rank only scissions, chosen transfers and desorption, and not additions or most other reverse steps, which may be faster.", "cycle": {"simulation": "rev-vdW-DF2's at 275 °C", "outcome": "self-limited growth", "its last cycle's balance for each Ni atom, to two figures, without traces but with side reactions, which an endless supply of gas can make huge": "Ni(CO)4(g) + 3.8 SiH3Cl(g) → NiSi2(s) + 1.8 SiCl2(g) + 4 CO(g) + 5.6 H2(g) + 0.21 HCl(g)", "route": "One closed route along that cycle's net flows, for one unit of NiSi2. Others run beside it, so its net reaction needn't be the balance.", "net": {"reaction": "Ni(CO)4(g) + 4 SiH3Cl(g) → NiSi2(s) + 2 SiCl2(g) + 4 CO(g) + 6 H2(g)", "electronic energy, and free energy at 200, 300 and 400 °C with each gas at 1 bar, in eV": {"rev-vdW-DF2": [4.04, -0.56, -1.41, -2.27], "r²SCAN+rVV10": [4.86, 0.27, -0.59, -1.45], "optB88-vdW": [4.28, -0.31, -1.17, -2.03], "RPBE": [4.26, -0.34, -1.19, -2.05]}, "agreement": "The functionals agree on the sign at 300 °C, where they differ by up to 0.82 eV, or 75% of its mean size.", "by_other_methods": {"about": "Enthalpy at 298 K, partly from measurement. The gases and the solid's free atoms are in each method, in Gaussians, with rev-vdW-DF2's vibrations. The atoms condense by their elements' measured enthalpies of sublimation (CRC Handbook, 2000), and a compound forms from its elements in rev-vdW-DF2. It has no spin–orbit coupling, whose lowering of a heavy atom would put deposition further downhill. No rate or simulation uses it. Against the tabulated enthalpies of 12 reductions of gaseous halides and oxides by H₂, the mean absolute error was 0.46 eV (20% of the mean size) in ωB97M-V, 0.55 (23%) in ωB97M(2) and 0.35 (15%) in CCSD(T). So ωB97M-V missed our pass mark (0.5 eV and 15%). On the 26 reactions by which the slabs' methods were checked, the mean absolute error was 0.72 eV (21% of the mean size) in ωB97M-V, 0.85 (25%) in ωB97M(2) and 0.32 (9.4%) in CCSD(T). On the 3 that burn ligands, the mean absolute error was 1.68 eV (2.7% of the mean size) in ωB97M-V, 1.68 (2.7%) in ωB97M(2) and 0.32 (2.1%) in CCSD(T) (on the 1 that gave a value). No scored case had Rh or Ir. The double hybrid ωB97M(2) can break down on Ni and Co complexes: it gives 4.0 eV for Ni(CO)4 → Ni + 4 CO, over twice CCSD(T)'s 1.9. No scored case had Co.", "enthalpy_at_25_°C_eV": {"CCSD(T)": 3.18, "ωB97M-V": 2.16, "ωB97M(2)": 5.5}}}, "doses": [{"dose": "Ni(CO)4", "sum": "Ni(CO)4(g) + 2 Si* → NiSi2(s) + 4 CO(g)", "steps": [{"step": "Ni(CO)4(g) → Ni(CO)4*", "rev-vdW-DF2": [-0.37, 0.0, 3.8, 3.6, 3.4], "r²SCAN+rVV10": [-0.43, 0.0, 3.8, 3.7, 3.7], "optB88-vdW": [-0.5, 0.0, 3.8, 3.7, 3.7], "RPBE": [0.2, 0.2, -2.0, -1.4, -0.9]}, {"step": "Ni(CO)4* → Ni(CO)3* + CO*", "rev-vdW-DF2": [-0.16, 0.44, 7.4, 8.1, 8.7], "r²SCAN+rVV10": [-0.22, 0.42, 7.6, 8.3, 8.8], "optB88-vdW": [-0.1, 0.51, 6.7, 7.5, 8.1], "RPBE": [0.28, 0.98, 1.6, 3.4, 4.6], "bonds_at_the_saddle": "Ni–C 2.29 Å", "log10_prefactor": 12.0}, {"step": "Ni(CO)3* → Ni(CO)2* + CO*", "rev-vdW-DF2": [0.33, 0.33, 9.5, 10.0, 10.3], "r²SCAN+rVV10": [0.37, 0.37, 8.7, 9.3, 9.8], "optB88-vdW": [0.31, 0.31, 9.7, 10.2, 10.5], "RPBE": [0.21, 0.24, 9.9, 10.3, 10.6], "bonds_at_the_saddle": "Ni–C 2.64 Å", "log10_prefactor": 12.9}, {"step": "Ni(CO)2* → Ni(CO)* + CO*", "rev-vdW-DF2": [0.45, 0.72, 4.9, 6.2, 7.1], "r²SCAN+rVV10": [0.37, 0.67, 5.4, 6.6, 7.4], "optB88-vdW": [0.51, 0.79, 4.1, 5.5, 6.5], "RPBE": [0.41, 0.74, 4.5, 5.9, 6.9], "bonds_at_the_saddle": "Ni–C 2.32 Å", "log10_prefactor": 12.5}, {"step": "Ni(CO)* → Ni* + CO*", "note": "Its lowest proposed path had no saddle. Any further barrier is the height of a pose on that path over the lowest one.", "rev-vdW-DF2": [1.27, 1.35, -1.1, 1.5, 3.3], "r²SCAN+rVV10": [1.35, 1.49, -2.6, 0.3, 2.3], "optB88-vdW": [1.24, 1.3, -0.6, 1.9, 3.6], "RPBE": [1.28, 1.38, -1.4, 1.2, 3.1], "log10_prefactor": 13.3}, {"step": "CO* → CO(g)", "times": "4", "rev-vdW-DF2": [0.26, 0.26, 13.0, 13.1, 13.1], "r²SCAN+rVV10": [0.31, 0.31, 12.6, 13.0, 13.1], "optB88-vdW": [0.27, 0.27, 13.0, 13.1, 13.1], "RPBE": [-0.03, 0.0, 13.0, 13.1, 13.1], "log10_prefactor": 15.4}, {"step": "Ni* → Ni(s)", "reaction_energy_eV": {"rev-vdW-DF2": 0.28, "r²SCAN+rVV10": 0.28, "optB88-vdW": 0.23, "RPBE": 0.4}}, {"step": "1/2 Ni(s) + Si* → 1/2 NiSi2(s)", "times": "2", "reaction_energy_eV": {"rev-vdW-DF2": -0.59, "r²SCAN+rVV10": -0.73, "optB88-vdW": -0.47, "RPBE": -0.49}}]}, {"dose": "SiH3Cl", "sum": "4 SiH3Cl(g) → 2 SiCl2(g) + 6 H2(g) + 2 Si*", "steps": [{"step": "SiH3Cl(g) → SiH3Cl*", "times": "4", "rev-vdW-DF2": [-0.29, 0.0, 5.0, 5.0, 4.9], "r²SCAN+rVV10": [-0.3, 0.0, 5.0, 5.0, 4.9], "optB88-vdW": [-0.36, 0.0, 5.0, 5.0, 4.9], "RPBE": [0.15, 0.15, 0.9, 1.5, 1.9]}, {"step": "SiH3Cl* → SiH2Cl* + H*", "times": "4", "rev-vdW-DF2": [-0.75, 0.52, 6.8, 7.6, 8.2], "r²SCAN+rVV10": [-0.97, 0.56, 6.4, 7.3, 7.9], "optB88-vdW": [-0.73, 0.57, 6.3, 7.2, 7.9], "RPBE": [-0.64, 0.62, 5.8, 6.8, 7.5], "bonds_at_the_saddle": "Si–H 1.66 Å", "log10_prefactor": 12.2}, {"step": "SiH2Cl* → SiHCl* + H*", "times": "4", "rev-vdW-DF2": [0.07, 0.72, 5.0, 6.2, 7.1], "r²SCAN+rVV10": [0.06, 0.78, 4.3, 5.7, 6.6], "optB88-vdW": [0.09, 0.8, 4.1, 5.5, 6.5], "RPBE": [0.06, 0.77, 4.5, 5.8, 6.8], "bonds_at_the_saddle": "Si–H 1.74 Å", "log10_prefactor": 12.6}, {"step": "SiHCl* → SiCl* + H*", "times": "4", "rev-vdW-DF2": [0.02, 0.39, 9.6, 10.2, 10.6], "r²SCAN+rVV10": [-0.05, 0.36, 9.9, 10.5, 10.9], "optB88-vdW": [0.03, 0.46, 8.8, 9.5, 10.1], "RPBE": [0.03, 0.38, 9.6, 10.2, 10.7], "bonds_at_the_saddle": "Si–H 1.93 Å", "log10_prefactor": 13.6}, {"step": "SiCl* → Cl* + Si*", "times": "2", "rev-vdW-DF2": [-0.56, 0.34, 9.0, 9.7, 10.1], "r²SCAN+rVV10": [-0.58, 0.38, 8.5, 9.2, 9.7], "optB88-vdW": [-0.59, 0.35, 8.9, 9.5, 10.0], "RPBE": [-0.55, 0.43, 8.1, 8.9, 9.4], "bonds_at_the_saddle": "Si–Cl 3.57 Å", "log10_prefactor": 12.6}, {"step": "SiCl* + Cl* → SiCl2*", "times": "2", "rev-vdW-DF2": [0.21, 0.4, 8.0, 8.7, 9.2], "r²SCAN+rVV10": [0.26, 0.48, 7.1, 8.0, 8.6], "optB88-vdW": [0.19, 0.41, 7.8, 8.6, 9.1], "RPBE": [0.19, 0.41, 7.9, 8.6, 9.2], "bonds_at_the_saddle": "Si–Cl 2.41 Å", "log10_prefactor": 12.2}, {"step": "SiCl2* → SiCl2(g)", "times": "2", "rev-vdW-DF2": [1.76, 1.76, -0.9, 2.1, 4.2], "r²SCAN+rVV10": [2.03, 2.03, -3.8, -0.3, 2.2], "optB88-vdW": [1.78, 1.78, -1.1, 1.9, 4.1], "RPBE": [1.18, 1.18, 5.2, 7.2, 8.5], "log10_prefactor": 17.6}, {"step": "2 H* → H2*", "times": "6", "rev-vdW-DF2": [0.52, 1.32, 0.0, 2.3, 3.9], "r²SCAN+rVV10": [0.79, 1.58, -2.8, 0.0, 1.9], "optB88-vdW": [0.54, 1.36, -0.5, 1.9, 3.5], "RPBE": [0.45, 1.36, -0.5, 1.9, 3.5], "bonds_at_the_saddle": "H–H 1.08 Å", "log10_prefactor": 13.9}, {"step": "H2* → H2(g)", "times": "6", "rev-vdW-DF2": [0.05, 0.05, 11.3, 11.2, 11.1], "r²SCAN+rVV10": [0.04, 0.04, 11.4, 11.3, 11.2], "optB88-vdW": [0.06, 0.06, 11.1, 11.1, 11.0], "RPBE": [-0.02, 0.0, 12.0, 11.8, 11.6], "log10_prefactor": 11.6}]}]}, "competing_reactions": {"fastest_steps_of_each_reactant_and_ligand": {"Ni(CO)4*": [{"step": "Ni(CO)4* → Ni(CO)4(g)", "rev-vdW-DF2": [0.37, 0.37, 12.7, 13.1, 13.1], "r²SCAN+rVV10": [0.43, 0.43, 12.1, 12.7, 13.1], "optB88-vdW": [0.5, 0.5, 11.4, 12.1, 12.6], "RPBE": [-0.2, 0.0, 13.0, 13.1, 13.1], "log10_prefactor": 16.4}, {"step": "Ni(CO)4* → Ni(CO)3* + CO*", "values": "as above"}], "SiH3Cl*": [{"step": "SiH3Cl* → SiH3Cl(g)", "rev-vdW-DF2": [0.29, 0.29, 12.4, 12.7, 12.9], "r²SCAN+rVV10": [0.3, 0.3, 12.3, 12.7, 12.9], "optB88-vdW": [0.36, 0.36, 11.6, 12.1, 12.4], "RPBE": [-0.15, 0.0, 13.0, 13.1, 13.1], "log10_prefactor": 15.3}, {"step": "SiH3Cl* → SiH2Cl* + H*", "values": "as above"}, {"step": "SiH3Cl* → SiH3* + Cl*", "rev-vdW-DF2": [-0.89, 0.55, 5.9, 6.9, 7.5], "r²SCAN+rVV10": [-1.07, 0.61, 5.3, 6.3, 7.1], "optB88-vdW": [-0.88, 0.62, 5.2, 6.3, 7.0], "RPBE": [-0.76, 0.76, 3.6, 5.0, 5.9], "bonds_at_the_saddle": "Si–Cl 2.26 Å", "log10_prefactor": 11.7}], "CO*": [{"step": "CO* → CO(g)", "values": "as above"}, {"step": "CO* → C* + O*", "rev-vdW-DF2": [0.62, 1.52, -4.0, -1.3, 0.7], "r²SCAN+rVV10": [0.91, 1.75, -6.4, -3.2, -1.0], "optB88-vdW": [0.46, 1.42, -3.0, -0.4, 1.4], "RPBE": [0.69, 1.74, -6.3, -3.1, -0.9], "bonds_at_the_saddle": "C–O 2.42 Å", "log10_prefactor": 12.1}]}, "the_precursor_alone": {"about": "One dose and purge of the precursor on the clean face at 400 °C, in rev-vdW-DF2's simulation.", "gases_given_off_less_taken_up_per_nm2": {"CO(g)": 8.9, "Ni(CO)4(g)": -2.2}, "left_on_each_nm2": {"Si*": 1.4}, "one_of_its_routes": "NiSi2(s) + Ni(CO)4(g) → 2 NiSi(s) + 4 CO(g)", "steps": [{"step": "Ni(CO)4(g) → Ni(CO)4*", "values": "as above"}, {"step": "Ni(CO)4* → Ni(CO)3* + CO*", "values": "as above"}, {"step": "Ni(CO)3* → Ni(CO)2* + CO*", "values": "as above"}, {"step": "Ni(CO)2* → Ni(CO)* + CO*", "values": "as above"}, {"step": "Ni(CO)* → Ni* + CO*", "values": "as above"}, {"step": "CO* → CO(g)", "times": "4", "values": "as above"}, {"step": "Ni* → Ni(s)", "values": "as above"}, {"step": "NiSi2(s) → NiSi(s) + Si*", "times": "2", "reaction_energy_eV": {"rev-vdW-DF2": 0.1, "r²SCAN+rVV10": 0.3, "optB88-vdW": -0.01, "RPBE": 0.04}}, {"step": "1/2 Ni(s) + Si* → 1/2 NiSi2(s)", "times": "2", "values": "as above"}]}, "by_thermodynamics": {"about": "Each reactant's most favourable overall reaction by itself or with the film, whatever its rate, among the calculated solids and this network's gases, by rev-vdW-DF2's free energy at 300 °C.", "Ni(CO)4": {"reaction": "7 NiSi2(s) + Ni(CO)4(g) → 8 NiSi(s) + 2 SiO2(s) + 4 SiC(s)", "electronic energy, and free energy at 200, 300 and 400 °C with each gas at 1 bar, in eV": {"rev-vdW-DF2": [-14.94, -12.99, -12.59, -12.2], "r²SCAN+rVV10": [-15.84, -13.89, -13.49, -13.09], "optB88-vdW": [-15.77, -13.82, -13.42, -13.03], "RPBE": [-11.51, -9.56, -9.16, -8.76]}, "agreement": "The functionals agree on the sign at 300 °C, where they differ by up to 4.33 eV, or 36% of its mean size."}, "SiH3Cl": {"reaction": "SiH3Cl(g) → 3/4 Si(s) + 1/4 SiCl4(g) + 3/2 H2(g)", "electronic energy, and free energy at 200, 300 and 400 °C with each gas at 1 bar, in eV": {"rev-vdW-DF2": [-0.21, -0.53, -0.59, -0.65], "r²SCAN+rVV10": [-0.18, -0.5, -0.56, -0.62], "optB88-vdW": [-0.17, -0.5, -0.56, -0.62], "RPBE": [-0.01, -0.33, -0.39, -0.45]}, "agreement": "The functionals agree on the sign at 300 °C, where they differ by up to 0.20 eV, or 38% of its mean size."}}, "decomposition_in_the_gas": {"method": "Single points in Gaussian bases in our DFT code, on PBE0-D3(BJ) structures, for the single steps that a search with the learned potential OrbMol-v2 found likeliest. Saddles have transition-state theory's rates, and bonds that break without one a ceiling, from rejoining at every collision. The rates are for 10 Pa of the vapour in 100 Pa of N2, and are forward ones alone, so less is lost where the products rejoin. Surfaces, chains and routes of several steps aren't counted, and can be far faster. Against 5 measured rates of silanes' and aluminium alkyls' eliminations at high pressure, the rates were off by a mean factor of 18.1 in ωB97M-V, 19.8 in PBE0-D3(BJ) and 86.0 in r²SCAN-D4. As free-energy barriers, in ωB97M-V, 8 differences between them of over 0.2 eV (0.68 on average) were 29% off, and 100% had the right sign. So ωB97M-V missed our pass mark (tenfold, with differences under 50% off and 85% right in sign). No transition metal's rate was checked, nor the slowing at low pressure. These rates aren't in the simulation.", "Ni(CO)4": {"fastest_at_400_°C": "Ni(CO)4 → Ni(CO)3 + CO", "doubts": ["Some of these results are doubtful; see the notes after them."], "log10 of a ceiling on the calculated channels' forward rate per second at 200, 300 and 400 °C": {"ωB97M-V": [4.4, 5.4, 6.0], "PBE0-D3(BJ)": [3.4, 4.7, 5.5], "r²SCAN-D4": [1.8, 3.6, 4.7], "ωB97M(2)": [0.3, 2.5, 3.9], "CCSD(T)": [2.6, 4.2, 5.1]}, "notes_on_the_results": {"doubts": ["ωB97M-V's energy of Ni(CO)4 → Ni(CO)3 + CO is 29 kJ/mol below CCSD(T)'s 131 (both electronic), so the main value is unsure."]}}, "SiH3Cl": {"fastest_at_400_°C": "SiH3Cl → SiHCl + H2", "log10 of the calculated channels' forward rate per second at 200, 300 and 400 °C": {"ωB97M-V": [-16.1, -11.2, -7.7], "PBE0-D3(BJ)": [-14.9, -10.2, -6.9], "r²SCAN-D4": [-14.4, -9.8, -6.6], "ωB97M(2)": [-17.2, -12.1, -8.5], "CCSD(T)": [-16.5, -11.5, -8.0]}}}}, "simulated_growth": {"about": "Simulated every 25 °C. Growth is the metal's atoms a nm² in the last cycle, and counts from 0.15. It's unlimited, as in chemical vapour deposition, if it's over 30 or if a dose of the precursor by itself still deposits over a quarter as much after 200 to 1,900 s of it, on the shared steps, which lack any traps or routes that this cycle's add. That deposit may then still be changing, by tenfold or more. What one reactant deposits otherwise is named at about that share, and etching is a net loss of the metal. Such rates assume an endless supply of gas. Self-limited growth needn't be saturated, since the cycle may clear the residues that stop a reactant by itself. A window is where growth is self-limited, the metal's share of the deposit is within 9 at.% of the film's, the precursor doesn't go on depositing with its residues, and no foreign solid is named. One is named only if it's favoured at the end of every dose (in unlimited growth, of the precursor's), among the elements and the incomplete set of compounds, nearly all binary, that were calculated. The face also has to hold over one atom a nm² of each of its foreign elements, even if only in whole ligands, so a solid may be favoured within a window too. Of several, the one that gains most for each of its atoms is named, though another may be more stable. All four functionals put every checked deposition from a halide, a carbonyl or RuO4 too far uphill, by about half of its enthalpy's mean size, so a lack of growth, or etching, may be false even where they agree.", "doubt": "Any metal from the precursor by itself grows at this compound face's rates, though it would soon cover the face, so such growth may be false. The precursor's carbon has no sink in the model's main runs, so any that stays shuts the face, and limits the growth by assumption. A lack of deposition by the precursor alone, or a window's upper end, is therefore no sign that it's stable. In the other limit, if its carbon can also become graphite with no barrier, which may be too easy, the precursor alone first goes on depositing at 275 °C in rev-vdW-DF2. Only bare C atoms and chains become graphite, so any other fragments can jam the face, and delay that by over 100 K. Near or below the simulated amounts of Ni* and Cl*, DFT's layers rebuild the face or react, so their saturation is unsure, and a real face may go on reacting. Whether rev-vdW-DF2 has a window rests on which adsorbates are assumed to crowd each other.", "rev-vdW-DF2": {"°C": [100, 150, 200, 250, 300, 350, 400], "Ni in a cycle": [0, 0.073, 0.061, 0.99, 1.5, 1.8, 2.2], "Si in a cycle": [0, 0.013, 0.023, 2.0, 2.9, 3.6, 4.5], "Ni from the precursor alone, with no sink for its carbon": [0, 0, 0.03, 0.12, 0.6, 1.2, 2.0], "Ni from the precursor alone, if its residues can form solids, and its carbon graphite, with no barrier": [0, 0, 0.03, 0.12, 0.6, 1.2, 2.0], "still_changing_in_the_last_cycle": "150 and 200 to 225 °C", "earlier_cycles_that_did_grow_where_the_last_doesn't,_if_ten_or_more": {"175 °C": 58, "200 °C": 36}, "C left in broken ligands by its first dose": [0, 0, 0, 0, 0, 0, 0], "at_200_°C_where_the_cycles_give_no_growth": {"left_on_each_nm2": {"Ni*": 16, "Cl*": 7.3, "Ni(CO)*": 2.5, "NiCl*": 0.3}, "most_limiting_step": "Cl* + H* → HCl*, in the dose and purge of SiH3Cl. Its barrier on the bare face is 1.63 eV. Made ten times faster both ways, it raises the growth a few cycles later from 0.064 to 0.42, the most of 20 tried that pile up no residue. Over the last 20 of 200 more cycles the mean growth is 0.54 with that haste, and 0.069 without."}}, "r²SCAN+rVV10": {"outcomes": {"50 to 200 °C": "no growth of NiSi2, with solid SiO2 favoured", "225 °C": "no growth of NiSi2", "250 to 400 °C": "unlimited growth, off the film's composition", "425 to 650 °C": "unlimited growth"}, "°C": [100, 150, 200, 250, 300, 350, 400], "Ni in a cycle": [0, 0, 0.0087, 0.17, 1.0, 2.1, 8.1], "Si in a cycle": [0, 0.0086, 0, 0.019, 0.14, 0.65, 4.4], "Ni from the precursor alone, with no sink for its carbon": [0, 0, 0.018, 0.082, 0.62, 2.0, 4.6], "Ni from the precursor alone, if its residues can form solids, and its carbon graphite, with no barrier": [0, 0, 0.018, 0.082, 0.62, 2.0, 4.6], "still_changing_in_the_last_cycle": "200 to 225 °C", "earlier_cycles_that_did_grow_where_the_last_doesn't,_if_ten_or_more": {"200 °C": 68, "225 °C": 20}, "C left in broken ligands by its first dose": [0, 0, 0, 0, 0, 0, 0], "at_225_°C_where_the_cycles_give_no_growth": {"left_on_each_nm2": {"Ni*": 16, "Cl*": 7.6, "Ni(CO)*": 4.9, "H*": 0.59}, "most_limiting_step": "CO* → CO(g), in the dose and purge of Ni(CO)4. Its barrier on the bare face is 0.31 eV. Made ten times faster both ways, it raises the growth a few cycles later from 0.051 to 0.14, the most of 16 tried that pile up no residue. Over the last 20 of 200 more cycles the mean growth is 0.12 with that haste, and 0.051 without."}}, "optB88-vdW": {"outcomes": {"50 to 150 °C": "no growth of NiSi2, with solid SiO2 favoured", "175 to 200 °C": "no growth of NiSi2", "225 to 275 °C": "unlimited growth, off the film's composition", "300 to 650 °C": "unlimited growth"}, "°C": [100, 150, 200, 250, 300, 350, 400], "Ni in a cycle": [0, 0.0099, 0.13, 0.86, 4.4, 5.0, 5.8], "Si in a cycle": [0.0091, 0, 0.013, 0.12, 8.8, 10, 12], "Ni from the precursor alone, with no sink for its carbon": [0, 0.0057, 0.063, 0.55, 1.7, 3.8, 5.4], "Ni from the precursor alone, if its residues can form solids, and its carbon graphite, with no barrier": [0, 0.0057, 0.063, 0.55, 1.7, 3.8, 5.4], "still_changing_in_the_last_cycle": "125 and 175 °C", "earlier_cycles_that_did_grow_where_the_last_doesn't,_if_ten_or_more": {"150 °C": 53, "175 °C": 22, "200 °C": 25}, "C left in broken ligands by its first dose": [0, 0, 0, 0, 0, 0, 0], "at_200_°C_where_the_cycles_give_no_growth": {"left_on_each_nm2": {"Ni*": 16, "Cl*": 7.6, "Ni(CO)*": 3.3, "H*": 0.19}, "most_limiting_step": "CO* → CO(g), in the dose and purge of Ni(CO)4. Its barrier on the bare face is 0.27 eV. Made ten times faster both ways, it raises the growth a few cycles later from 0.13 to 0.3, the most of 13 tried that pile up no residue. Over the last 20 of 200 more cycles the mean growth is 0.29 with that haste, and 0.13 without."}}, "RPBE": {"outcomes": {"50 to 650 °C": "no growth of NiSi2"}, "°C": [100, 150, 200, 250, 300, 350, 400], "Ni in a cycle": [0, 0, 0, 0, 0, 0, 0], "Si in a cycle": [0, 0, 0, 0, 0, 0, 0.0053], "Ni from the precursor alone, with no sink for its carbon": [0, 0, 0, 0, 0, 0, 0], "Ni from the precursor alone, if its residues can form solids, and its carbon graphite, with no barrier": [0, 0, 0, 0, 0, 0, 0], "still_changing_in_the_last_cycle": "475 and 625 °C", "C left in broken ligands by its first dose": [0, 0, 0, 0, 0, 0, 0], "at_400_°C_where_the_cycles_give_no_growth": {"left_on_each_nm2": {"Si*": 1.6}, "most_limiting_step": "None was confirmed. Making SiH3Cl* → SiH2Cl* + H* ten times faster both ways raises the growth a few cycles later from 4.4e-06 to 6.3e-05, the most of 11 tried that pile up no residue, but that gain fades. Over the last 20 of 200 more cycles the mean growth is 5.5e-08 with that haste, and 5.2e-06 without. No other step was followed so long."}}, "rev-vdW-DF2, if every adsorbate crowds every other": {"50 to 650 °C": "no growth of NiSi2"}, "rev-vdW-DF2, if a metal atom can join or leave the film with one halogen, as at a kink": {"50 to 150 °C": "no growth of NiSi2, with solid SiO2 favoured", "175 to 200 °C": "no growth of NiSi2", "225 °C": "self-limited growth, off the film's composition", "250 to 275 °C": "self-limited growth", "300 to 650 °C": "unlimited growth"}}, "one_simulated_cycle": {"about": "Cycle 30 of rev-vdW-DF2's simulation at 275 °C, on each nm². Only the largest amounts are given.", "doses": [{"dose": "Ni(CO)4", "gases_given_off_less_taken_up": {"CO(g)": 5.0, "Ni(CO)4(g)": -1.2, "H2(g)": 0.0066}, "left_after_its_purge": {"Si*": 12, "Cl*": 0.36}, "change_in_solids": {"NiSi2(s)": 1.2}}, {"dose": "SiH3Cl", "gases_given_off_less_taken_up": {"H2(g)": 6.9, "SiH3Cl(g)": -4.7, "SiCl2(g)": 2.2, "HCl(g)": 0.26}, "left_after_its_purge": {"Si*": 15, "Cl*": 0.36}, "change_in_solids": {}}]}, "simulated_window_up_to_400_°C": {"rev-vdW-DF2": "250 to 275 °C", "r²SCAN+rVV10": "none", "optB88-vdW": "none", "RPBE": "none", "agreement": "The functionals disagree on whether there is one.", "rev-vdW-DF2, if every adsorbate crowds every other": "none", "rev-vdW-DF2, if a metal atom can join or leave the film with one halogen, as at a kink": "250 to 275 °C", "what the precursor's own deposition leaves of each window if its carbon can also become graphite with no barrier": {"rev-vdW-DF2": "250 to 275 °C"}, "self-limited growth, without the window's other conditions": {"rev-vdW-DF2": "225 to 275 °C", "r²SCAN+rVV10": "none", "optB88-vdW": "none", "RPBE": "none"}}}